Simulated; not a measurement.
{"formula": "NaScCl4", "space_group": "Pbcn", "property": "band gap", "method": {"name": "HSE06, without phonons or spin–orbit coupling, but for the values that name the coupling", "program": "dft", "known_error": "In our tests on ten ionic halides to which it gave 4 to 6 eV, HSE06 was 1.1 to 2.6 eV narrower than the measured band gap."}, "notes": ["HSE06's band edges were sought on its k-mesh, at points where the ground state's bands lie at or near their edges, and where its own levels pointed to a narrower gap. So a place that symmetry doesn't fix is usually taken from those bands, and is only rough.", "Coordinates of k are in the reciprocal axes of the conventional cell."], "caution": "The crystal's structure or ground state is in some doubt; see the notes after the results.", "values": {"band_gap_eV": 5.31, "gap_type": "indirect", "valence_top_at": "Γ", "conduction_bottom_at": "near k = (0, 0, 0.47)", "least_direct_gap_eV": 5.38, "least_direct_gap_at": "Γ", "band_gap_with_spin_orbit_eV": 5.31}, "structure": {"cell": {"a": 6.092, "b": 15.35, "c": 6.347}, "sites": [["Na", "4c", 0, 0.1797, 0.25], ["Sc", "4c", 0, 0.4289, 0.25], ["Cl", "8d", 0.2298, 0.4498, 0.574], ["Cl", "8d", 0.239, 0.3205, 0.1038]], "relaxed_in": "r²SCAN+rVV10", "starting_structure": "a measured one from the Crystallography Open Database"}, "ground_state": {"method": "r²SCAN+rVV10", "program": "dft", "energy_above_hull_meV_per_atom": 1, "band_gap_eV": 4.22, "magnetic_order": "none"}, "notes_on_the_results": {"notes": ["Spin–orbit coupling doesn't change the gap in r²SCAN on this structure, and so is taken not to change HSE06's.", "The remaining notes are on the crystal's structure and ground state.", "Learned potentials relaxed some other structures of this formula and put them higher, and DFT didn't calculate them, so one may still be lower."]}, "run_times": {"this_property": ["HSE06 single point with band energies (24 atoms, 12 k-points, bands at 8 k-points): 37 s on 16 vCPUs (AMD EPYC).", "r²SCAN single point (24 atoms, 18 k-points): 14 s on 4 vCPUs (AMD EPYC).", "r²SCAN single point (24 atoms, 72 k-points): 11 s on 16 vCPUs (AMD EPYC).", "r²SCAN single point with band energies, 3 runs (24 atoms, 18 k-points): from 10 s (bands at 17 k-points) to 16 s (bands at 49 k-points) on 16 vCPUs (AMD EPYC), summing to 38 s.", "r²SCAN+SOC single point with band energies (24 atoms, 18 k-points, with a search for the band edges over many further k-points): 21 s on 16 vCPUs (AMD EPYC).", "Together these used 29 vCPU-minutes.", "Of these, the runs added for a study of the band edges with spin–orbit coupling (methods run: r²SCAN, r²SCAN+SOC) used 20 vCPU-minutes.", "A calculation may also rest on runs that weren't added for it."]}}